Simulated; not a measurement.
{"formula": "C10H9BrCuNS", "space_group": "P-1", "property": "band gap", "method": {"name": "HSE06, without phonons or spin–orbit coupling, but for the values that name the coupling", "program": "dft", "known_error": ""}, "notes": ["Coordinates of k are in the reciprocal axes of the conventional cell.", "The remaining notes are on the crystal's structure and ground state.", "r²SCAN binds monovalent Cu in halides too weakly against divalent Cu and the metal, by 0.3 to 0.5 eV for each Cu atom in our tests against measurement. So it makes the real CuCl, CuBr and CuI unstable, and halides with less Cu too stable."], "values": {"band_gap_eV": 3.2, "gap_type": "indirect", "valence_top_at": "zone-boundary point k = (0.5, 0, −0.5)", "conduction_bottom_at": "zone-boundary point k = (0, 0.5, −0.5)", "least_direct_gap_eV": 3.24, "least_direct_gap_at": "zone-boundary point k = (0, 0.5, −0.5)", "band_gap_with_spin_orbit_eV": 3.19}, "structure": {"cell": {"a": 7.515, "b": 7.844, "c": 9.336, "alpha": 94.02, "beta": 96.01, "gamma": 110.15}, "sites": [["N", "2i", 0.1444, 0.4594, 0.3297], ["H", "2i", -0.014, 0.4244, 0.1286], ["H", "2i", 0.0132, 0.6287, 0.236], ["H", "2i", 0.2264, 0.833, 0.4133], ["H", "2i", 0.2432, 0.9026, 0.1703], ["H", "2i", 0.3328, 0.5574, 0.0859], ["H", "2i", 0.3776, 0.9787, 0.6601], ["H", "2i", 0.4054, 0.47, 0.784], ["H", "2i", 0.4426, 0.8874, 0.0755], ["H", "2i", 0.4708, 0.7999, 0.8428], ["Cu", "2i", 0.0312, 0.1085, 0.1629], ["C", "2i", 0.0879, 0.5389, 0.2022], ["C", "2i", 0.1256, 0.2822, 0.3235], ["C", "2i", 0.2301, 0.568, 0.4605], ["C", "2i", 0.2582, 0.6398, 0.1326], ["C", "2i", 0.265, 0.7538, 0.4932], ["C", "2i", 0.2807, 0.4669, 0.565], ["C", "2i", 0.3176, 0.8187, 0.1258], ["C", "2i", 0.3505, 0.8347, 0.6319], ["C", "2i", 0.3681, 0.5492, 0.7035], ["C", "2i", 0.402, 0.7339, 0.7356], ["S", "2i", 0.2142, 0.2408, 0.4898], ["Br", "2i", 0.1996, 0.1737, 0.938]], "relaxed_in": "r²SCAN+rVV10", "starting_structure": "a measured one from the Crystallography Open Database"}, "ground_state": {"method": "r²SCAN+rVV10", "program": "dft", "energy_above_hull_meV_per_atom": 264, "band_gap_eV": 2.11, "magnetic_order": "none"}, "notes_on_the_results": {"notes": ["The gap with spin–orbit coupling is HSE06's, less the 0.01 eV that the coupling takes from the gap in r²SCAN on this structure.", "The remaining notes are on the crystal's structure and ground state.", "Its volume ends 7% smaller than in the measured structure from which it began. The calculation leaves out thermal and zero-point expansion."]}, "run_times": {"this_property": ["HSE06 single point with band energies (46 atoms, 3×3×3 k-mesh, bands at 7 k-points): 21 s on 32 vCPUs (AMD EPYC).", "r²SCAN single point, 2 runs (46 atoms): 7 s (3×3×3 k-mesh) and 15 s (80 k-points) on 16 vCPUs (AMD EPYC).", "r²SCAN single point with band energies, 3 runs (46 atoms, 3×3×3 k-mesh): from 8 s (bands at 15 k-points) to 15 s (bands at 107 k-points) on 16 vCPUs (AMD EPYC), summing to 36 s.", "r²SCAN+SOC single point with band energies (46 atoms, 3×3×3 k-mesh, with a search for the band edges over many further k-points): 23 s on 16 vCPUs (AMD EPYC).", "Together these used 33 vCPU-minutes.", "Of these, the runs added for a study of the band edges with spin–orbit coupling (methods run: r²SCAN, r²SCAN+SOC) used 22 vCPU-minutes.", "A calculation may also rest on runs that weren't added for it."]}}